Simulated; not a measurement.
{"subject": "Diffusion of one Fe adatom at an A step (with a square microfacet) of Ir(111)", "series": ["Adatoms at an A step (with a square microfacet) of Ir(111), in which the adatom changes", "Fe adatoms at an A step (with a square microfacet) of metals' close-packed faces, in which the substrate's metal changes"], "substrate": "The cell has Ir₈₀ and one adatom, in 10.84 × 11.18 Å at 90°, and is 24.3 Å high. It was cut from the fcc crystal (a = 3.834 Å in r²SCAN+rVV10), with close-packed rows along x, and its lowest 40 atoms are held. The slab is the vicinal (3 2 2) face, whose straight steps have no kinks and lie only four or five rows apart. The clean slab was relaxed in each semilocal method, also from one random shake, which found nothing lower by over 0.02 eV. No other reconstruction was tried, whatever the real face does.", "method": {"r²SCAN+rVV10": "Plane-wave PAW in the DFT code, with a cutoff of 570 eV (the middle of a smooth one), 3 × 3 k-points centred on Γ, Gaussian smearing of 0.15 eV extrapolated to zero, and a dipole correction. Spin is collinear, with a free moment. Each site and saddle is converged to 0.03 eV/Å on DFT's own forces, and each saddle's DFT curvature along its path is negative or nearly zero, unless a doubt says otherwise. Forces had an SCF tolerance of 1e-6 eV an atom, which is looser than the default. Each energy had the default, and the program's search for lower electronic states.", "PBEsol": "Converged in the same way at its own lattice constant (-0.1%), with a cutoff of 420 eV. Its points began at r²SCAN+rVV10's, and it had no search of its own for other sites or paths.", "RPBE": "Converged in the same way at its own lattice constant (+1.4%), with a cutoff of 420 eV. Its points began at r²SCAN+rVV10's, and it had no search of its own for other sites or paths.", "search": "The learned potential PET-OMat-S v1.0.0, corrected to this case's 36 r²SCAN+rVV10 points, proposed the structures. From 18 unlike places it found 6 sites and traced 7 paths between sites, and 3 exchanges with one surface atom, of which DFT followed the lowest if it came within about 0.6 eV of the hops. Every energy here is DFT's, but which sites a saddle joins, and the stability of each point in other directions, rest on that corrected potential.", "left_out": "The energies have no zero-point or thermal part, and no spin–orbit coupling. The cell is neutral, and the surface has no defects but those named."}, "known_errors": ["Against 5 measured barriers along steps, r²SCAN+rVV10's median error is 35% (0.27 eV), and against 10 measured Ehrlich–Schwoebel barriers it is 0.15 eV (120% of their mean size), with 0.68 eV the worst. PBEsol's are 39% and 136%, and RPBE's 30% and 98%. Always guessing the median measured value would err by 18% and 0.05 eV (44%), so both miss our marks. It was noticed afterwards that one measured descent probably counts from a trap at the step's brink. Counted so, r²SCAN+rVV10's median error falls to 0.10 eV (85%), which still misses. Real steps have kinks, at which descent can be easier. On flat faces, mostly of metals, r²SCAN+rVV10's barriers have a median error of 26% against 87 measurements, which misses our mark of 20%.", "Against 26 measured adsorption energies of metal atoms, nearly all on metals, r²SCAN+rVV10's median error is 26% (0.53 eV; always guessing the measured median gives 15%), and it binds too strongly in 21. That misses our mark of 10%.", "A harder search from other starts, begun on another potential, was made for 7 random cases of this sort (1 slower one had not ended, and may do worse). It changed none of 27 barriers by over 0.03 eV, and 1 more had a value in only one of the searches. Rearranged structures are only met by chance, and it met one over 0.1 eV below the usual search's lowest in none of those cases.", "In 4 random cases at steps, one more layer with a finer k-mesh and more vacuum changed barriers by a mean of 0.02 eV (4% of their mean size) and at most 0.05 eV, and adsorption energies by a mean of 0.01 eV (1% or less of their mean size) and at most 0.01 eV. It changed one case's Ehrlich–Schwoebel barriers by more, from +0.09 to -0.06 eV by a hop, and from -0.07 to -0.16 by exchange. Wider terraces weren't tried. "], "meanings": "An adsorption energy is from the clean slab and the free atom, and is negative where the atom binds. The terrace's hop runs along the step, between the first and second rows behind the edge's own. A barrier for descending counts from the lowest site at the brink, or from the terrace's if the brink has none. An Ehrlich–Schwoebel barrier is the descent's saddle less that of the terrace's hop. In an exchange the adatom takes the place of an atom of the edge, and pushes it out to the step's foot. Exchange on the terrace and along the foot isn't covered, though on some (100) faces it is the terrace's easier move.", "energies_eV": {"barrier for hopping on the terrace": {"r²SCAN+rVV10": 0.252, "PBEsol": 0.285, "RPBE": 0.239}, "barrier for hopping along the step's foot": {"r²SCAN+rVV10": 0.781, "PBEsol": 0.881, "RPBE": 0.76}, "barrier for descending by a hop": {"r²SCAN+rVV10": 0.459, "PBEsol": 0.475, "RPBE": 0.376}, "Ehrlich–Schwoebel barrier, by a hop": {"r²SCAN+rVV10": 0.253, "PBEsol": 0.166, "RPBE": 0.122}, "barrier for descending by exchange": {"r²SCAN+rVV10": 0.857, "PBEsol": 0.928, "RPBE": 0.812}, "Ehrlich–Schwoebel barrier, by exchange": {"r²SCAN+rVV10": 0.651, "PBEsol": 0.619, "RPBE": 0.559}, "energy at the step's foot, from the terrace": {"r²SCAN+rVV10": -1.214, "PBEsol": -1.231, "RPBE": -1.033}, "adsorption energy at the step's foot": {"r²SCAN+rVV10": -5.775, "PBEsol": -6.15, "RPBE": -4.865}}, "agreement_between_methods": ["The barrier for hopping along the step's foot spans 0.121 eV among these 3 methods, or 15% of their mean size.", "The adsorption energy at the step's foot spans 1.285 eV among these 3 methods, or 23% of their mean size.", "Of descent by a hop and descent by exchange, descent by a hop is lower in r²SCAN+rVV10, PBEsol and RPBE.", "They agree on the sign of each energy that more than one of them gives."], "rates_per_second": {"about": "At 25, 100, 250 and 400 °C, for crossing one copy of that saddle from the site that its barrier counts from, by transition-state theory with no tunnelling or recrossing. Every method takes r²SCAN+rVV10's prefactors, which treat the adatom alone, on a held slab, as a quantum harmonic oscillator. The prefactors haven't been checked against measurements, and an error of 0.1 eV in a barrier changes a rate 49-fold at 25 °C and 5.6-fold at 400 °C.", "hopping on the terrace": {"prefactor": "3.1e12, 3.1e12, 3.1e12, 3.0e12 (from vibrations of 3.9, 3.9 and 7.3 THz at the site, and 5.1 and 7.3 THz across the saddle)", "r²SCAN+rVV10": "1.7e8, 1.2e9, 1.1e10, 4.0e10", "PBEsol": "4.7e7, 4.3e8, 5.5e9, 2.2e10", "RPBE": "2.8e8, 1.8e9, 1.5e10, 5.0e10", "fastest_over_slowest": "6, 4.2, 2.8, 2.2"}, "hopping along the step's foot": {"prefactor": "5.9e12, 5.9e12, 5.8e12, 5.8e12 (from vibrations of 4.4, 4.7 and 7.0 THz at the site, and 3.3 and 7.5 THz across the saddle)", "r²SCAN+rVV10": "3.7e-1, 1.7e2, 1.7e5, 8.3e6", "PBEsol": "7.6e-3, 7.4e0, 1.9e4, 1.5e6", "RPBE": "8.4e-1, 3.2e2, 2.8e5, 1.2e7", "fastest_over_slowest": "1.1e2, 43, 15, 8.1"}, "descending by a hop": {"prefactor": "2.9e12, 2.9e12, 2.9e12, 2.9e12 (from vibrations of 3.7, 3.7 and 7.4 THz at the site, and 4.8 and 7.5 THz across the saddle)", "r²SCAN+rVV10": "5.0e4, 1.8e6, 1.1e8, 1.1e9", "PBEsol": "2.7e4, 1.1e6, 7.7e7, 8.0e8", "RPBE": "1.3e6, 2.4e7, 6.9e8, 4.4e9", "fastest_over_slowest": "47, 22, 9, 5.5"}, "descending by exchange": {"prefactor": "3.1e12, 3.1e12, 3.1e12, 3.0e12 (assumed to be that for hopping on the terrace, so these rates may be tenfold off or more)", "r²SCAN+rVV10": "1.0e-2, 8.1e0, 1.7e4, 1.2e6", "PBEsol": "6.3e-4, 8.9e-1, 3.5e3, 3.4e5", "RPBE": "5.8e-2, 3.3e1, 4.6e4, 2.5e6", "fastest_over_slowest": "91, 37, 13, 7.4"}}, "sites_and_saddles_in_r²SCAN+rVV10": {"terrace site": {"nearest_neighbours_A": "3 Ir at 2.42", "distance_beyond_the_edge's_row_A": -3.0, "height_over_the_edge's_row_A": 1.87, "most_displaced_atom_of_the_slab": "Ir, by 0.09 Å", "adatom's_Bader_charge_e": 0.68, "adatom's_Hirshfeld_moment_muB": 3.56, "cell's_moment_muB": 4.17, "change_in_the_work_function_eV": -0.6, "atoms_around_the_adatom_A": "Fe 0.00 0.00 0.00; Ir 1.42 -1.14 -1.59; Ir -1.42 -1.14 -1.59; Ir 0.00 1.26 -2.07; Ir 0.00 -3.33 -1.23; Ir -2.72 1.19 -2.09; Ir 2.72 1.19 -2.09; Ir 0.00 -0.77 -3.93"}, "saddle on the terrace": {"energy_over_the_terrace_site_eV": 0.252, "nearest_neighbours_A": "2 Ir at 2.36", "distance_beyond_the_edge's_row_A": -3.41, "height_over_the_edge's_row_A": 1.93, "most_displaced_atom_of_the_slab": "Ir, by 0.11 Å", "adatom's_Bader_charge_e": 0.67, "adatom's_Hirshfeld_moment_muB": 3.52, "cell's_moment_muB": 3.87, "change_in_the_work_function_eV": -0.63, "adatom's_rough_share_of_the_motion_along_the_path": 0.96, "atoms_around_the_adatom_A": "Fe 0.00 0.00 0.00; Ir -0.75 0.86 -2.06; Ir 0.70 -1.60 -1.58; Ir 1.98 0.77 -2.01; Ir -2.06 -1.50 -1.56; Ir -0.72 -3.75 -1.21; Ir 3.38 -1.52 -1.61; Ir 0.65 3.11 -2.54; Ir -3.44 0.77 -2.07; Ir -0.71 -1.18 -3.90"}, "site at the brink": {"energy_over_the_terrace_site_eV": 0.046, "nearest_neighbours_A": "2 Ir at 2.42, 1 Ir at 2.43", "distance_beyond_the_edge's_row_A": -0.64, "height_over_the_edge's_row_A": 1.87, "most_displaced_atom_of_the_slab": "Ir, by 0.07 Å", "adatom's_Bader_charge_e": 0.62, "adatom's_Hirshfeld_moment_muB": 3.52, "cell's_moment_muB": 4.12, "change_in_the_work_function_eV": -0.61, "atoms_around_the_adatom_A": "Fe 0.00 0.00 0.00; Ir 1.40 -1.04 -1.67; Ir -1.40 -1.04 -1.67; Ir 0.00 1.27 -2.07; Ir 2.72 1.21 -2.11; Ir -2.72 1.21 -2.11; Ir 0.00 -0.82 -3.92"}, "saddle of the descent by a hop": {"energy_over_the_terrace_site_eV": 0.505, "nearest_neighbours_A": "2 Ir at 2.33", "distance_beyond_the_edge's_row_A": 0.58, "height_over_the_edge's_row_A": 1.82, "most_displaced_atom_of_the_slab": "Ir, by 0.07 Å", "adatom's_Bader_charge_e": 0.58, "adatom's_Hirshfeld_moment_muB": 3.66, "cell's_moment_muB": 4.11, "change_in_the_work_function_eV": -0.71, "adatom's_rough_share_of_the_motion_along_the_path": 0.99, "atoms_around_the_adatom_A": "Fe 0.00 0.00 0.00; Ir 1.41 0.20 -1.85; Ir -1.41 0.20 -1.85; Ir 0.00 2.40 -2.29; Ir 0.00 0.38 -4.12; Ir 1.36 -1.90 -3.55; Ir -1.36 -1.90 -3.55"}, "saddle of the descent by exchange": {"energy_over_the_terrace_site_eV": 0.902, "nearest_neighbours_A": "1 Ir at 2.32, 1 Ir at 2.38, 1 Ir at 2.57, 1 Ir at 2.72", "distance_beyond_the_edge's_row_A": -0.54, "height_over_the_edge's_row_A": 1.24, "most_displaced_atom_of_the_slab": "Ir, by 1.31 Å, with its neighbours 1 Fe at 2.32, 1 Ir at 2.43, 1 Ir at 2.44, 1 Ir at 2.81 Å", "adatom's_Bader_charge_e": 0.66, "adatom's_Hirshfeld_moment_muB": 3.49, "cell's_moment_muB": 4.78, "change_in_the_work_function_eV": -0.32, "adatom's_rough_share_of_the_motion_along_the_path": 0.32, "atoms_around_the_adatom_A": "Fe 0.00 0.00 0.00; Ir -1.14 -1.84 -0.82; Ir 0.94 1.56 -1.54; Ir 2.21 -0.78 -1.06; Ir -1.78 1.45 -1.46; Ir 0.91 -0.57 -3.31; Ir -3.30 -0.76 -1.05; Ir -1.77 -0.59 -3.26; Ir -0.40 -2.94 -2.87; Ir 3.61 1.44 -1.51; Ir -0.45 1.74 -3.77"}, "site at the step's foot": {"energy_over_the_terrace_site_eV": -1.214, "nearest_neighbours_A": "2 Ir at 2.46, 2 Ir at 2.58, 1 Ir at 2.72", "distance_beyond_the_edge's_row_A": 2.23, "height_over_the_edge's_row_A": -0.06, "most_displaced_atom_of_the_slab": "Ir, by 0.07 Å", "adatom's_Bader_charge_e": 0.75, "adatom's_Hirshfeld_moment_muB": 3.51, "cell's_moment_muB": 3.83, "change_in_the_work_function_eV": -0.23, "atoms_around_the_adatom_A": "Fe 0.00 0.00 0.00; Ir 1.39 0.08 -2.03; Ir -1.39 0.08 -2.03; Ir -1.36 2.17 -0.37; Ir 1.36 2.17 -0.37; Ir 0.00 -2.17 -1.64; Ir 0.00 2.40 -2.61; Ir -2.72 -2.19 -1.70; Ir 2.72 -2.19 -1.70"}, "saddle along the step's foot": {"energy_over_the_terrace_site_eV": -0.433, "nearest_neighbours_A": "1 Ir at 2.35, 1 Ir at 2.57, 1 Ir at 2.71, 1 Ir at 2.82", "distance_beyond_the_edge's_row_A": 2.89, "height_over_the_edge's_row_A": -0.16, "most_displaced_atom_of_the_slab": "Ir, by 0.14 Å", "adatom's_Bader_charge_e": 0.75, "adatom's_Hirshfeld_moment_muB": 3.6, "cell's_moment_muB": 4.21, "change_in_the_work_function_eV": -0.31, "adatom's_rough_share_of_the_motion_along_the_path": 0.98, "atoms_around_the_adatom_A": "Fe 0.00 0.00 0.00; Ir 0.16 0.81 -2.20; Ir -1.22 -1.52 -1.67; Ir 1.51 -1.51 -1.67; Ir 0.15 2.78 -0.41; Ir -2.57 0.75 -2.07; Ir 2.88 0.76 -2.08; Ir -2.56 2.84 -0.41; Ir 0.15 -3.85 -1.26; Ir 2.87 2.84 -0.41; Ir 0.15 -1.19 -4.02"}}, "clean_surface": {"work_function_eV": {"r²SCAN+rVV10": 5.49, "PBEsol": 5.48, "RPBE": 5.22}}, "free_atom": {"moment_muB": {"r²SCAN+rVV10": 4.0, "PBEsol": 4.0, "RPBE": 4.0}}, "run_times": ["r²SCAN+rVV10 relaxation of a bulk metal in the DFT code (1 atoms): 12 s on 8 vCPUs (AMD EPYC).", "r²SCAN+rVV10 relaxation of a clean slab (80 atoms): 1,100 s on 16 vCPUs (AMD EPYC).", "search for sites and paths on the learned potential PET-OMat-S v1.0.0 (81 atoms): 149 s on 8 vCPUs (Intel Xeon).", "r²SCAN+rVV10 single points that steer the search in the DFT code, 7 runs (81 atoms): 21 to 26 s each on one H100.", "search for sites and paths on the learned potential PET-OMat-S v1.0.0, corrected to the DFT points so far, 2 runs (81 atoms): 233 to 318 s each on 8 vCPUs (AMD EPYC).", "r²SCAN+rVV10 points that settle a minimum, and its search for lower states, in the DFT code, 3 runs (81 atoms): 49 to 71 s each on one H100.", "r²SCAN+rVV10 points that settle a saddle, and its search for lower states, in the DFT code, 4 runs (81 atoms): 68 to 104 s each on one H100.", "r²SCAN+rVV10 single point of a clean slab, with the search for lower states, in the DFT code (80 atoms): 826 s on 16 vCPUs (AMD EPYC).", "r²SCAN+rVV10 states of a free atom in the DFT code (1 atoms): 213 s on 8 vCPUs (AMD EPYC).", "r²SCAN+rVV10 single points for the adatom's vibrations in the DFT code, 6 runs (81 atoms): 50 to 72 s each on one H100.", "PBEsol relaxation of a bulk metal in the DFT code (1 atoms): 8 s on 8 vCPUs (AMD EPYC).", "PBEsol relaxation of a clean slab, 2 runs (80 atoms): 39 to 290 s each on 16 vCPUs (AMD EPYC).", "PBEsol single point of a clean slab, with the search for lower states, in the DFT code (80 atoms): 305 s on 16 vCPUs (AMD EPYC).", "PBEsol states of a free atom in the DFT code (1 atoms): 20 s on 8 vCPUs (AMD EPYC).", "PBEsol points that settle a minimum, and its search for lower states, in the DFT code, 3 runs (81 atoms): 27 to 35 s each on one H100.", "PBEsol points that settle a saddle, and its search for lower states, in the DFT code, 4 runs (81 atoms): 34 to 57 s each on one H100.", "RPBE relaxation of a bulk metal in the DFT code (1 atoms): 9 s on 8 vCPUs (AMD EPYC).", "RPBE relaxation of a clean slab, 2 runs (80 atoms): 39 to 423 s each on 16 vCPUs (AMD EPYC).", "RPBE single point of a clean slab, with the search for lower states, in the DFT code (80 atoms): 300 s on 16 vCPUs (AMD EPYC).", "RPBE states of a free atom in the DFT code (1 atoms): 76 s on 8 vCPUs (AMD EPYC).", "RPBE points that settle a minimum, and its search for lower states, in the DFT code, 3 runs (81 atoms): 29 to 34 s each on one H100.", "RPBE points that settle a saddle, and its search for lower states, in the DFT code, 4 runs (81 atoms): 35 to 48 s each on one H100."]}